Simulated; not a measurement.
{"fragment": "SiIN(CH3)2", "formula": "SiC2H6NI", "face": "NbSi₂(10-12)", "about": "Part of a network of reactions for the thermal atomic layer deposition of NbSi2 on itself. The slab was cut from the crystal at rev-vdW-DF2's lattice (a = 4.810, c = 6.607 Å), and is 7.6 Å thick, with its lowest 52% of atoms held and Si outermost. In rev-vdW-DF2 it had the lowest surface energy, by only 1 to 3%, of 24 endings of 6 low-index faces that aren't polar, each in its smallest cell, at chemical potentials midway between those of the film's equilibria with its two neighbouring solids. In rev-vdW-DF2's tests of this slab with Cl, CO and an adatom, a finer k-mesh than the energies' moved an energy of adsorption by up to 0.006 eV (0.5%), a wider cell (where the site was the same) by 0.01 eV (1.0%), and more held layers by 0.03 eV (2.5%), where the percentages are of those energies' mean size.", "method": "Plane-wave PAW DFT. rev-vdW-DF2 made the structures and vibrations, from starts that learned potentials proposed, and r²SCAN+rVV10, optB88-vdW and RPBE are single points on those structures. optB88-vdW is close kin to rev-vdW-DF2, so their agreement shows little, and RPBE has no dispersion, so it binds large fragments too weakly. A star marks what is adsorbed. Each fragment is alone in its cell on a clean face, where a film that grows is crowded and rough. Energies are electronic, with no zero-point energy unless they say so. The slab is Nb27Si60, with its lowest 45 atoms held, in a cell of 1.53 nm² by 25 Å, with a dipole correction. Its k-mesh is 2×2 shifted for structures and 3×3 shifted for energies, which are extrapolated from a Gaussian smearing of 0.2 eV. Each energy had a search for lower electronic states. rev-vdW-DF2's also tested for a magnet, and the other methods have spin only where it found one. Free molecules and solids were relaxed in rev-vdW-DF2 too, in cells and meshes of their own, and each method has one cutoff for them and the slab. Atoms count as bonded within 1.22 times the sum of their covalent radii plus 0.1 Å, and hollows of different stacking aren't told apart. Wavenumbers are with the slab held still, so by the reduced mass the stretch of a bond to one of its atoms is too low, by up to about half where that atom is much the lighter.", "search": "The learned potential PET-MAD relaxed 112 starts, which were made by docking it at random sites. It then tried 96 changes to the lowest. Another learned potential relaxed 144 more starts. DFT relaxed 5 of the proposed structures.", "known_errors": ["Against 9 binding energies of H, O and small molecules on Ru, Rh and Ir, derived from measurements, the mean absolute error was 0.33 eV (29% of the mean size) in rev-vdW-DF2, 0.49 (43%) in r²SCAN+rVV10, 0.33 (29%) in optB88-vdW and 0.29 (25%) in RPBE. In rev-vdW-DF2, all of them were too strong. RPBE's error is mostly that of NH₃ and two alkanes, which it binds too weakly or not at all. In rev-vdW-DF2, 7 differences between them of over 0.2 eV (0.61 on average) were 25% off, and 100% had the right sign. So rev-vdW-DF2 missed our pass mark (0.2 eV and 25%, with differences under 50% off and 85% right in sign). Trends between faces are barely tested. No measured case had a halogen, a precursor or a large ligand, or was on Mo or a compound.", "A random 75 early fragments were searched again, about three times as hard and from another seed. In rev-vdW-DF2 that found a state over 0.1 eV lower (3% of a mean formation energy) in 6 of them, by at most 0.8 eV. The larger ones among them had had about 50 to 65 starts on PET-MAD, where later ones have 112."], "first_starts_that_became_something_else_on_PET-MAD": {"SiN(CH3)2* + I*": 35}, "formation_energy_eV": {"reaction": "2 CH4(g) + NH3(g) + SiH4(g) + HI(g) → SiIN(CH3)2* + 5 H2(g)", "rev-vdW-DF2": -0.87, "r²SCAN+rVV10": -0.65, "optB88-vdW": -0.79, "RPBE": 0.97, "range": "1.84 eV, 224% of their mean size (0.22 eV without RPBE)", "signs": "differ, but only by RPBE's"}, "in_rev-vdW-DF2": {"bonded": "N to 1 Si; Si to 2 Nb and 1 Si", "bonds_to_the_slab_Å": {"N5–Si(s)": [1.95], "Si10–Si(s)": [2.5], "Si10–Nb(s)": [2.62, 2.63]}, "own_bonds_Å": {"C1–N5": 1.48, "N5–C6": 1.48, "N5–Si10": 1.93, "Si10–I11": 2.55}, "bader_charge_e": -0.66, "bader_charges_e": {"C1": 0.27, "N5": -1.49, "C6": 0.28, "Si10": 0.59, "I11": -0.46}, "work_function_eV": {"clean": 4.98, "with_it": 4.61}, "d_band_centre_of_the_bonded_atoms_when_clean_eV": 0.6, "largest_move_of_a_slab_atom_Å": 0.1, "poses_and_their_eV_above_it_on_the_structures_mesh": [["N to 1 Si; Si to 2 Nb and 1 Si", 0.0], ["N to 1 Si; Si to 2 Nb and 1 Si", 0.15], ["N to 1 Si; Si to 2 Nb and 2 Si", 0.28], ["N to 1 Si; Si to 1 Nb and 2 Si", 0.39], ["N to 1 Nb; Si to 1 Nb and 2 Si", 0.45]], "structure_Å": "C1 0.00 0.00 2.38; H2 0.97 -0.05 1.86; H3 -0.34 -1.02 2.60; H4 0.11 0.56 3.32; N5 -1.00 0.69 1.53; C6 -2.28 0.75 2.27; H7 -2.66 -0.28 2.43; H8 -3.03 1.31 1.70; H9 -2.12 1.24 3.24; Si10 -0.38 2.30 0.65; I11 -0.18 3.82 2.69; Si(s) -1.12 0.13 -0.34; Nb(s) -1.83 2.51 -1.51; Nb(s) 1.24 1.32 -1.18"}, "run_times": ["a search for a fragment's poses with the learned potential PET-MAD (98 atoms): 711 s on 16 vCPUs (AMD EPYC).", "relaxations with a learned potential, and not DFT (98 atoms): 51 s on one shared H100.", "rev-vdW-DF2 relaxation of a slab, 6 runs (87 to 98 atoms): 33 to 518 s each on 16 vCPUs (AMD EPYC, Intel Xeon).", "rev-vdW-DF2 single point on a slab, with a search for lower electronic states, 3 runs (87 to 98 atoms): 16 to 398 s each on 16 vCPUs (AMD EPYC).", "r²SCAN+rVV10 single point on a slab, with a search for lower electronic states, 2 runs (87 to 98 atoms): 89 to 207 s each on 16 vCPUs (AMD EPYC).", "optB88-vdW single point on a slab, with a search for lower electronic states, 2 runs (87 to 98 atoms): 48 to 56 s each on 16 vCPUs (AMD EPYC).", "RPBE single point on a slab, with a search for lower electronic states, 2 runs (87 to 98 atoms): 24 to 74 s each on 16 vCPUs (AMD EPYC, Intel Xeon).", "rev-vdW-DF2 force constants of an adsorbate by finite differences in the DFT code, 2 runs (98 atoms): 383 to 495 s each on 16 vCPUs (AMD EPYC)."]}